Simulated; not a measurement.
{"formula": "RbKS", "space_group": "Pnma", "property": "lattice thermal conductivity", "of": {"temperature_K": 300}, "method": {"name": "the phonons' Boltzmann equation with three-phonon, four-phonon and isotope scattering, and wave-like tunnelling between branches, on forces from r²SCAN+rVV10", "program": "The DFT code, phono3py 4.13 and FourPhonon 1.3, with our own scripts for the force constants", "known_error": "In our test of r²SCAN near 300 K on 7 crystals with such strongly damped phonons, it was typically a factor of 1.4 from the measured value, and mostly too low."}, "notes": ["The crystal is taken as perfectly ordered, and any mixing of its elements on one kind of site, as in a solid solution, would usually lower the conductivity, and greatly if their masses differ widely.", "The conductivity is a mean over directions, for the perfect lattice as it is at 0 K, whether or not that survives to this temperature.", "The force constants were fitted to the forces in 118 randomly displaced supercells, with Born charges found by perturbation theory with r²SCAN.", "The strongest bonds set the cubic forces' share, which says little of a loosely held atom.", "The carriers' medians are weighted by the heat that each mode carries, and that of the free path needn't be the product of the other two. These medians follow whichever modes still carry the heat, so more scattering can raise them.", "Branches are counted from the lowest at each wavevector.", "The phonons' mesh has 637 wavevectors, and a listed mode's share of the heat is that of all its equivalent wavevectors together. The modes nearest Γ also stand for the longer waves that the mesh misses, so their shares, and those of the lowest frequencies, depend on the mesh.", "Tunnelling between branches is in the conductivity, and is left out of the shares of the heat and of the medians.", "Wavevectors q are in the reciprocal axes of the conventional cell.", "The remaining notes are on the crystal's structure and ground state.", "The gap in r²SCAN+rVV10 is typically 20 to 30% too narrow, by our tests."], "caution": "Some of these results are doubtful; see the notes after them.", "values": {"conductivity_W_per_m_K": 1.0, "conductivity_by_axis_W_per_m_K": {"a": 0.9, "b": 1.0, "c": 1.1}, "isotopically_pure_conductivity_W_per_m_K": 1.0, "conductivity_in_100_nm_grains_W_per_m_K": 0.84, "conductivity_by_axis_within_one_100_nm_grain_W_per_m_K": {"a": 0.73, "b": 0.88, "c": 0.91}, "frequency_below_which_heat_is_carried_in_100_nm_grains_cm-1": {"50%": 40, "90%": 142}, "percent_of_heat_by_the_lowest_three_branches_in_100_nm_grains": 59, "lattice_thermal_diffusivity_mm2_per_s": 0.8, "isochoric_heat_capacity_MJ_per_m3_K": 1.27, "heat_carriers": {"median_free_path_nm": 12, "median_speed_km_per_s": 1.7, "median_lifetime_ps": 6.4, "percent_of_heat_capacity_that_carries_half_the_heat": 1.3}, "frequency_below_which_heat_is_carried_cm-1": {"50%": 33, "90%": 136}, "percent_of_heat_by_frequency_cm-1": {"0 to 20": 25, "20 to 40": 34, "40 to 60": 12, "60 to 80": 4, "80 to 100": 4, "100 to 120": 5, "120 to 140": 6, "140 to 160": 2, "160 to 180": 1, "180 to 200": 2, "over 200": 3}, "percent_of_heat_by_branch": {"1": 26, "2": 17, "3": 24, "4": 2, "5": 1, "6": 1, "7 to 36": 29}, "modes_that_carry_the_most_heat": [{"branch": 3, "at": "q = (0, 0, 1/7)", "equivalent_wavevectors": 2, "frequency_cm-1": 18, "speed_km_per_s": 3.5, "lifetime_ps": 45, "percent_of_heat": 3.7}, {"branch": 3, "at": "q = (0, 1/13, 0)", "equivalent_wavevectors": 2, "frequency_cm-1": 19, "speed_km_per_s": 3.5, "lifetime_ps": 38, "percent_of_heat": 3.2}, {"branch": 3, "at": "q = (1/7, 0, 1/7)", "equivalent_wavevectors": 4, "frequency_cm-1": 26, "speed_km_per_s": 3.3, "lifetime_ps": 18, "percent_of_heat": 2.5}, {"branch": 3, "at": "q = (1/7, 0, 0)", "equivalent_wavevectors": 2, "frequency_cm-1": 19, "speed_km_per_s": 3.1, "lifetime_ps": 26, "percent_of_heat": 2.1}, {"branch": 3, "at": "q = (1/7, 1/13, 1/7)", "equivalent_wavevectors": 8, "frequency_cm-1": 33, "speed_km_per_s": 3.3, "lifetime_ps": 8.4, "percent_of_heat": 2.1}, {"branch": 1, "at": "q = (1/7, 1/13, 1/7)", "equivalent_wavevectors": 8, "frequency_cm-1": 17, "speed_km_per_s": 1.9, "lifetime_ps": 24, "percent_of_heat": 1.9}, {"branch": 1, "at": "q = (1/7, 1/13, 0)", "equivalent_wavevectors": 4, "frequency_cm-1": 13, "speed_km_per_s": 1.7, "lifetime_ps": 50, "percent_of_heat": 1.8}, {"branch": 3, "at": "q = (0, 1/13, 1/7)", "equivalent_wavevectors": 4, "frequency_cm-1": 27, "speed_km_per_s": 3.6, "lifetime_ps": 12, "percent_of_heat": 1.8}], "heat_capacity_weighted_anharmonic_linewidth_percent_of_frequency": 4.2, "cubic_forces_at_classical_thermal_displacements_percent_of_harmonic": 26, "four_phonon_percent_of_heat_carrying_phonons_scattering": 14, "tunnelling_percent_of_conductivity": 15}, "structure": {"cell": {"a": 8.135, "b": 4.977, "c": 9.38}, "sites": [["Rb", "4c", 0.0209, 0.25, 0.1821], ["K", "4c", 0.1502, 0.25, 0.576], ["S", "4c", 0.2635, 0.25, 0.8923]], "relaxed_in": "r²SCAN+rVV10", "starting_structure": "a calculated one from the Materials Project"}, "ground_state": {"method": "r²SCAN+rVV10", "program": "dft", "energy_above_hull_meV_per_atom": 0, "magnetic_order": "none"}, "notes_on_the_results": {"notes": ["The conductivity would be 15% higher without four-phonon scattering, and 1% lower in the relaxation-time approximation.", "Our own correction for the longest sound waves, which phono3py's mesh samples poorly, gives 10% of the conductivity.", "The grains' walls are taken to scatter every phonon. The conductivity in grains includes 0.15 W/(m K) of tunnelling, which was calculated again with the walls' scattering added to the modes' widths. The values by axis within one grain include tunnelling.", "Tunnelling isn't calculated again for the mean values without four-phonon scattering and with one isotope of each element, but is held at 0.15 W/(m K).", "By the fitted force constants, the lowest optical mode at Γ is 53 cm⁻¹, moving the atoms mostly along c, with 96% of its kinetic energy on Rb; and the lowest mode of the waves that double the cell, at q = (0, 0, 1/2), is 35 cm⁻¹, with 63% of its kinetic energy on Rb, 21% on K and 16% on S. Under 40 cm⁻¹ the fit can be off by tens of cm⁻¹, and can hide a weak instability. A mode can be low because its atoms are heavy, so these shares needn't show which atom is held most loosely.", "At 300 K its phonons are strongly damped. Heat then also shifts their frequencies, which is left out, and can change the value by a third or more.", "A separate calculation of its harmonic spectrum, by frozen waves, found no imaginary mode at its own wavevectors.", "The remaining notes are on the crystal's structure and ground state.", "Learned potentials relaxed some other structures of this formula and put them higher, and DFT didn't calculate them, so one may still be lower."]}, "run_times": {"this_property": ["Drawing of randomly displaced supercells: 1 s on 4 vCPUs (Intel Xeon).", "r²SCAN+rVV10 single point, 122 runs: from 7 s (48 atoms, 4 k-points) to 23 s (60 atoms, 2×2×2 k-mesh) on 16 vCPUs (AMD EPYC), summing to 26 min.", "r²SCAN DFPT permittivity and Born charges with their ground state (12 atoms, 54 k-points, further k-points of its own for the field's response): 13 s on 16 vCPUs (AMD EPYC).", "phono3py and FourPhonon, phonon Boltzmann transport with three-phonon scattering and randomly sampled four-phonon processes, after a fit of force constants to given forces (12 atoms, 637 three-phonon q-points): 3.6 min on 16 vCPUs (AMD EPYC).", "Together these used 7.9 vCPU-hours."]}}